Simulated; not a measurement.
{"formula": "Pd2ZrIn", "space_group": "Fm-3m", "property": "relaxed structure and ground state", "method": {"name": "RPBE", "program": "dft", "in_general": "The crystal is relaxed with density functional theory in a plane-wave PAW code, using RPBE, a GGA functional, with spin. DFT starts from a learned potential's guess (PET-MAD or PET-OMat) where that lies near the starting structure, and from the starting structure too where the guess goes far. A few collinear magnetic orders are tried wherever a moment survives, and the relaxation keeps the starting symmetry unless such an order lowers it. All this is at 0 K, for perfectly ordered crystals, without zero-point energy, spin–orbit coupling, a Hubbard U or long-range dispersion forces."}, "structure": {"cell": {"a": 6.682}, "sites": [["Pd", "8c", 0.25, 0.25, 0.25], ["Zr", "4a", 0, 0, 0], ["In", "4b", 0.5, 0.5, 0.5]], "relaxed_in": "RPBE", "starting_structure": "a calculated one from the Materials Cloud three-dimensional crystals database, as copied in the data set Massive Atomic Diversity", "before_relaxation": {"space_group": "Fm-3m", "cell": {"a": 6.531}, "sites": [["Pd", "8c", 0.25, 0.25, 0.25], ["Zr", "4a", 0, 0, 0], ["In", "4b", 0.5, 0.5, 0.5]]}}, "values": {"volume_Å3_per_atom": 18.64, "density_g_per_cm3": 9.33, "formation_energy_eV_per_atom": -0.672, "band_gap_eV": 0.0, "magnetic_order": "none"}, "notes_on_the_results": {"notes": ["Relaxed Pd₂ZrIn: space group Fm-3m, 4 atoms in the primitive cell, 18.64 Å³ per atom, 9.33 g/cm³", "Neighbours: Pd has 4 Zr at 2.89 Å, 4 In at 2.89 Å and 6 Pd at 3.34 Å. Zr has 8 Pd at 2.89 Å and 6 In at 3.34 Å. In has 8 Pd at 2.89 Å and 6 Zr at 3.34 Å.", "Formation energy: −0.672 eV per atom, from fcc Pd (space group Fm-3m, ferromagnetic in RPBE, unlike the real metal), hcp Zr (space group P6_3/mmc) and tetragonal In (space group I4/mmm).", "Magnetism: no moments. No lower state came from starting with parallel or opposed spins.", "Band gap (RPBE): none, so it is a metal. The density of states at the Fermi level, averaged over about 0.1 eV, is 0.73 per eV per atom."]}, "run_times": {"this_calculation": ["RPBE single point, 8 runs: from 3 s (4 atoms, 432 k-points, spin-polarised, light settings) to 6 s (8 atoms, 256 k-points, spin-polarised, light settings) on 4 vCPUs (AMD EPYC), summing to 31 s.", "RPBE relaxation, 2 runs (4 atoms): 6 s (14×14×14 k-mesh, 2 steps) and 7 s (8×8×8 k-mesh, 5 steps) on 4 vCPUs (AMD EPYC).", "RPBE single point with band energies (4 atoms, 9×9×9 k-mesh, bands at 108 k-points): 4 s on 4 vCPUs (AMD EPYC).", "Together these used 3.2 vCPU-minutes."]}}